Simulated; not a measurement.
{"formula": "Y5Ta2C7", "space_group": "Cmmm", "property": "electric field gradients and quadrupole couplings", "method": {"name": "r²SCAN", "program": "dft", "known_error": "In our tests on 74 crystals, none a known magnet or with a U, 83 quadrupole couplings lay typically 10% from the measured ones, but small ones can be far off, and in four salts with nearly degenerate d orbitals Fe's Mössbauer splittings were mostly 1.6 to 3 times too large."}, "notes": ["The gradients are for atoms at rest. Vzz is the tensor's principal value of largest size. A coupling is the size of eQVzz/h, for the isotope's tabulated quadrupole moment Q (Stone, IAEA, INDC(NDS)-0833, 2021). A site's number counts its element's sites in the structure's order.", "Spin–orbit coupling is left out, which can move the gradients at and beside Ta. In our tests it moved some heavy elements' by next to nothing, and Bi's in Bi₂Se₃ by over half.", "The gradients are those of the magnetic state, whose order, uneven filling of the orbitals or slight distortion can give a site a gradient or an asymmetry that the structure's symmetry forbids. Where it makes a site's atoms differ, the largest is given. An NQR line leaves out the hyperfine field of that order, which would split it."], "structure": {"cell": {"a": 8.234, "b": 14.936, "c": 3.469}, "sites": [["Y", "2a", 0, 0, 0], ["Y", "8q", 0.203, 0.3711, 0.5], ["Ta", "4i", 0, 0.21, 0], ["C", "2b", 0.5, 0, 0], ["C", "4e", 0.25, 0.25, 0], ["C", "4g", 0.3359, 0, 0], ["C", "4j", 0, 0.124, 0.5]], "relaxed_in": "r²SCAN", "starting_structure": "a guess, made by putting other elements into another crystal's structure, and relaxing or resizing it with learned potentials"}, "values": {"sites": {"Y1": {"Vzz_1e21_V_per_m2": 14.6, "asymmetry": 0.24}, "Y2": {"Vzz_1e21_V_per_m2": 6.81, "asymmetry": 0.01}, "Ta": {"Vzz_1e21_V_per_m2": -44.3, "asymmetry": 0.12, "Vzz_axis": "along a", "isotope": "181Ta", "quadrupole_coupling_size_MHz": 3396, "highest_NQR_line_MHz": 727}, "C1": {"Vzz_1e21_V_per_m2": -4.35, "asymmetry": 0.15}, "C2": {"Vzz_1e21_V_per_m2": -2.5, "asymmetry": 0.42}, "C3": {"Vzz_1e21_V_per_m2": -0.55, "asymmetry": 0.19}, "C4": {"Vzz_1e21_V_per_m2": 0.38, "asymmetry": 0.64}}}, "ground_state": {"method": "r²SCAN", "program": "dft", "energy_above_hull_meV_per_atom": 23, "magnetic_order": "antiferromagnetic"}, "notes_on_the_results": {"notes": ["By Löwdin's projections, Ta's d orbitals hold 3.70 electrons, and dxy + dx²−y² − (dxz + dyz)/2 − dz² is −0.09, with z along the axis of Vzz. These counts move charge from anions to cations, so they compare only between sites with like neighbours, and to about 0.03 electron. A positive imbalance makes Vzz more positive, but uneven p orbitals, which aren't counted, often outweigh it.", "At Y1, Y2, C1, C2, C3 and C4, a coarser mesh of k-points may change the gradient by up to a quarter, or by 0.04 × 10²¹ V/m² where it is small.", "The remaining notes are on the crystal's structure and ground state.", "Each spin is spread over several atoms or lies between them. The spin density's absolute value adds up to 1.65 μB per formula unit, and the moments within atomic spheres, without their signs, to 0.36. The state that counts as parallel spins has a net moment of 1.41 μB per formula unit. DFT often gives a metal weak moments that the real one lacks, so this one's may not be real."]}, "run_times": {"this_property": ["r²SCAN single point with electric field gradients, 2 runs (28 atoms, spin-polarised): 8.0 min (128 k-points) and 11 min (240 k-points) on 4 vCPUs (Intel Xeon).", "r²SCAN single point with electric field gradients, 2 runs (28 atoms, spin-polarised): 13 min (128 k-points) and 23 min (240 k-points) on 16 vCPUs (Intel Xeon).", "r²SCAN single point (28 atoms, 220 k-points, spin-polarised): 7.2 min on 4 vCPUs (Intel Xeon).", "r²SCAN single point (28 atoms, 220 k-points, spin-polarised): 17 min on 16 vCPUs (Intel Xeon).", "Together these used 16 vCPU-hours."]}}